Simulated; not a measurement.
{"formula": "CuAuAl2S4", "space_group": "I-42m", "property": "refractive index and optical absorption", "method": {"name": "r²SCAN by independent particles, moved to HSE06's gap, without excitons, local fields, phonons or spin–orbit coupling", "program": "dft", "known_error": "In our tests on 54 crystals with direct gaps over 1.2 eV, it missed the refractive index measured below the gap by 3% on average, while Abbe numbers were about a quarter too high, and absorption near the edge was often only half the measured."}, "notes": ["If p, d or f levels of Au form a band edge, spin–orbit coupling mixes them, which can shrink the spread between polarisations.", "The onsets share the error of HSE06's gap. In our tests on 80 compounds of Cu or Ag, HSE06 missed the measured gap by 0.35 eV on average, and was usually too narrow.", "The remaining notes are on the crystal's structure and ground state.", "r²SCAN puts Cu's and Ag's filled d levels too high, so such a compound's gap is typically 0.6 to 1.1 eV too narrow, and can close."], "caution": "Some of these results are doubtful; see the notes after them.", "values": {"refractive_index_at_long_wavelengths": 2.46, "electronic_permittivity": 6.04, "refractive_index_at_589_nm": 2.65, "refractive_index_at_589_nm_by_polarisation": {"across c": 2.65, "along c": 2.66}, "birefringence_at_long_wavelengths": 0.073, "birefringence_at_589_nm": 0.009, "abbe_number": null, "onset_of_direct_absorption_at_1_per_μm_eV": 2.18, "onset_above_band_gap_eV": 0.05, "onset_of_direct_absorption_at_10_per_μm_eV": 3.64, "direct_absorption_at_589_nm_per_μm": 0, "efficiency_of_an_ideal_solar_cell_0.5_μm_thick_by_direct_absorption_percent": 17.1}, "structure": {"cell": {"a": 5.324, "c": 11.023}, "sites": [["Cu", "2a", 0, 0, 0], ["Au", "2b", 0, 0, 0.5], ["Al", "4d", 0, 0.5, 0.25], ["S", "8i", 0.234, 0.234, 0.1338]], "relaxed_in": "r²SCAN", "starting_structure": "a calculated one from the Alexandria database"}, "ground_state": {"method": "r²SCAN", "program": "dft", "energy_above_hull_meV_per_atom": 99, "magnetic_order": "none"}, "notes_on_the_results": {"notes": ["Every transition is moved up by 0.73 eV, which makes the least direct gap 2.13 eV, as in HSE06. That is also its band gap.", "The transition across r²SCAN's least direct gap, at Γ, is allowed: its Kane energy 2|p|²/m is 2.35 eV, as a mean over polarisations (3.5 across c and 0.00 along c). That is summed over the 2 transitions within about 0.03 eV of the lowest.", "Some polarisation reaches 1 per μm at 2.15 eV, and at 2.77 eV all of them do, a spread of 0.62 eV. By axis, it is first reached at 2.15 eV across c and 2.77 eV along c.", "Up to 9 eV, the mean ε₂, smoothed by 0.1 eV, has peaks of 7.2 at 5.5 eV and 9.3 at 8.4 eV.", "The mean index rises by 0.0927 from 656 to 486 nm, for an Abbe number of 17.8, which doesn't count, since the crystal absorbs at or near those wavelengths.", "Sunlight (AM1.5G) offers 12.0 mA/cm² above the band gap of 2.13 eV, of which a film 500 nm thick on a mirror, with no reflection at its front, absorbs 10.2. With only the radiative loss of a perfect absorber with that gap, a film's efficiency would be 17.1%.", "Spin–orbit coupling, which is left out, narrows the least direct gap by 0.07 eV, and may move the onsets by as much. The absorption at 589 nm could then be much stronger."]}, "run_times": {"this_property": ["HSE06 single point with band energies (8 atoms, 5×5×5 k-mesh, bands at 3 k-points): 25 s on 16 vCPUs (AMD EPYC).", "r²SCAN single point with independent-particle optics (8 atoms, 147 k-points, 65 bands, k·p interpolation between the k-points): 26 s on 4 vCPUs (AMD EPYC).", "r²SCAN single point with independent-particle optics (8 atoms, 147 k-points, 1 k-point for the optics, 12 empty bands): 12 s on 4 vCPUs (AMD EPYC).", "Together these used 9.2 vCPU-minutes."]}}